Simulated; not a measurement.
{"formula": "Sc8IrPd2", "space_group": "C2/m", "property": "plasma frequency and Fermi velocity", "method": {"name": "r²SCAN", "program": "The DFT code and BoltzTraP2 26.3.1", "known_error": "In our tests on 28 metals, its plasma frequencies missed the measured ones by 13% in the median and were mostly too high, most of all in the magnets Fe and FeSn, at 1.7 and 2.6 times the measured."}, "notes": ["BoltzTraP2 interpolated the bands from 704 irreducible k-points. The sums over the Fermi surface are at 300 K, without spin–orbit coupling. The plasma frequency is Drude's, unscreened. All electrons are taken to have one mean free path λ, which isn't calculated. Correlations that make electrons heavier are left out."], "structure": {"cell": {"a": 15.895, "b": 4.765, "c": 6.384, "beta": 109.37}, "sites": [["Sc", "4i", 0.0963, 0, 0.4412], ["Sc", "4i", 0.166, 0, 0.9638], ["Sc", "4i", 0.3041, 0, 0.7036], ["Sc", "4i", 0.4705, 0, 0.2072], ["Ir", "2a", 0, 0, 0], ["Pd", "4i", 0.3182, 0, 0.3061]], "relaxed_in": "r²SCAN", "starting_structure": "a calculated one from the Alexandria database"}, "values": {"plasma_frequency_eV": 1.7, "rms_fermi_velocity_1e5_m_per_s": 1.64, "resistivity_times_mean_free_path_1e-16_ohm_m2": 31.0, "lowest_plasma_frequency_eV": 1.31, "highest_plasma_frequency_eV": 2.02, "resistivity_times_mean_free_path_along_best_axis_1e-16_ohm_m2": 23.2, "resistivity_times_mean_free_path_along_worst_axis_1e-16_ohm_m2": 45.3}, "ground_state": {"method": "r²SCAN", "program": "dft", "energy_above_hull_meV_per_atom": 18, "magnetic_order": "none"}, "notes_on_the_results": {"notes": ["The plasma frequency is 2.02 eV along b, 1.68 along c and 1.31 normal to the bc plane, with a root mean square of 1.70. On their own k-mesh, these sums have 0.85 states per eV and atom at the Fermi level.", "The resistivity times λ is 23.2 × 10⁻¹⁶ Ω m² along b, 31.7 at 2° from c and 45.3 at 2° from the normal to the bc plane, with a harmonic mean of 31.0."]}, "run_times": {"this_property": ["r²SCAN single point with band energies, 5 runs (11 atoms, 200 k-points): from 14 s (bands at 104 k-points) to 36 s (bands at 320 k-points) on 16 vCPUs (AMD EPYC), summing to 2.1 min.", "BoltzTraP2, band interpolation and Boltzmann transport, 3 runs (11 atoms, 8 bands): from 3 s (104 irreducible k-points) to 4 s (704 irreducible k-points) on 4 vCPUs (AMD EPYC), summing to 10 s.", "Together these used 35 vCPU-minutes."]}}